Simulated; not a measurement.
{"formula": "La2PdO4", "space_group": "I4/mmm", "property": "surface energy and work function", "of": {"face": "(1 0 1)", "termination": "half a plane of O, with La at 0.58 Å beneath it as cut"}, "method": {"name": "r²SCAN on a slab", "program": "dft", "known_error": "In our r²SCAN tests, work functions were 0.2 eV too low on average and up to 0.7 (37 faces of 16 crystals), and five elements' mean surface energies within 21% of measurement; compounds' are untested."}, "notes": ["The surface stress is rough: in our test on one face of a metal, it went from 0.8 to 1.9 N/m with the mesh and the thickness.", "The cut leaves half of one plane on each side, and a face that ends in a whole plane can have very different values.", "The cut breaks 22.3 La–O (2.39 to 2.78 Å) and 3.7 Pd–O (2.03 Å) bonds per nm², for the two new faces together.", "The slab is bare and stoichiometric. A learned potential (PET-OMat) chose its cut and starting positions, from which r²SCAN relaxed it, with its middle held. A reconstruction may have been missed, and no other thickness was tried.", "The remaining notes are on the crystal's structure and ground state.", "A real form can lie above another if it is made at high pressure or temperature. DFT can also misrank two forms, as r²SCAN puts rutile above anatase, and hcp Co above bcc."], "caution": "Some of these results are doubtful; see the notes after them.", "structure": {"cell": {"a": 4.065, "c": 12.587}, "sites": [["La", "4e", 0, 0, 0.3493], ["Pd", "2a", 0, 0, 0], ["O", "4c", 0, 0.5, 0], ["O", "4d", 0, 0.5, 0.25]], "relaxed_in": "r²SCAN", "starting_structure": "a measured one from the Crystallography Open Database", "slab": {"atoms": 56, "thickness_A": 15.5, "surface_cell": {"a": 6.92, "b": 8.13, "gamma": 72.9}}}, "values": {"surface_energy_J_per_m2": 1.0, "work_function_eV": 4.17, "tensile_surface_stress_averaged_over_directions_N_per_m": 0.1, "outer_atoms_move_out_from_slab_middle_A": {"O": -0.14}}, "ground_state": {"method": "r²SCAN", "program": "dft", "energy_above_hull_meV_per_atom": 43, "magnetic_order": "none"}, "notes_on_the_results": {"notes": ["Relaxing forms new Pd–O bonds of 2.01 Å in place of severed ones.", "It moves O atoms by up to 2.4 Å, so the values are of a face that has rearranged, and may no longer end as it was cut.", "Relaxed in a learned potential, the crystal itself gains a little by distorting, which may have lowered this surface energy by up to 0.09 J/m².", "Another cut of this face gives 1.05 J/m², as the mean of its two sides.", "Another cut of this face gives 1.02 J/m².", "The remaining notes are on the crystal's structure and ground state.", "Another structure of this formula, one from Alexandria in space group Cmce, lies 18 meV per atom below the crystal."]}, "run_times": {"this_property": ["The learned potential PET-OMat, first guess at the structure, which DFT may not use (7 atoms): 10 s on 4 vCPUs (AMD EPYC).", "The learned potential PET-OMat, screening and relaxations of candidate slabs, 3 runs (at most 112 atoms): from 97 s (1 face) to 10 min (12 faces) on 16 vCPUs (AMD EPYC), summing to 14 min.", "r²SCAN relaxation in a fixed cell, 6 runs (cell with vacuum): from 49 s (56 atoms, 27 k-points, 8 steps) to 1.8 min (56 atoms, 30 k-points, 6 steps) on 16 vCPUs (AMD EPYC), summing to 8.2 min.", "r²SCAN single point, 10 runs: from 31 s (14 atoms, 1,190 k-points) to 2.2 min (28 atoms, 112 k-points, cell with vacuum) on 16 vCPUs (AMD EPYC), summing to 13 min.", "r²SCAN single point, 2 runs (7 atoms): 65 s (1,904 k-points) and 85 s (2,254 k-points) on 4 vCPUs (AMD EPYC).", "Together these used 9.6 vCPU-hours.", "These runs were for 6 cuts of its faces together."]}}